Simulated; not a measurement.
{"formula": "BaCoP", "space_group": "Cmce", "property": "plasma frequency and Fermi velocity", "method": {"name": "r²SCAN", "program": "Our DFT code and BoltzTraP2 26.3.1", "known_error": "In our tests on 28 metals, its plasma frequencies missed the measured ones by 13% in the median and were mostly too high, most of all in the magnets Fe and FeSn, at 1.7 and 2.6 times the measured."}, "notes": ["BoltzTraP2 interpolated the bands from 1733 irreducible k-points. The sums over the Fermi surface are at 300 K, without spin–orbit coupling, averaged over magnetic domains. The plasma frequency is Drude's, unscreened. All electrons are taken to have one mean free path λ, which isn't calculated. Correlations that make electrons heavier are left out.", "These are the figures of the magnetic order that is given, and can change much with that order.", "The remaining notes are on the crystal's structure and ground state.", "r²SCAN puts the magnetic metals Cr, Fe and Co too low in energy beside many of their compounds, so one that has been made can seem unstable, most of all where that element is among its competing phases.", "r²SCAN can give a metal moments that are too large, or that the real one lacks, and can choose the wrong order."], "caution": "The crystal's structure or ground state is in some doubt; see the notes after the results.", "structure": {"cell": {"a": 9.925, "b": 7.383, "c": 7.366}, "sites": [["Ba", "8d", 0.1852, 0, 0], ["Co", "8f", 0, 0.1184, 0.3806], ["P", "8f", 0, 0.1733, 0.6727]], "relaxed_in": "r²SCAN", "starting_structure": "a calculated one from the Open Quantum Materials Database"}, "values": {"plasma_frequency_eV": 1.3, "rms_fermi_velocity_1e5_m_per_s": 2.03, "resistivity_times_mean_free_path_1e-16_ohm_m2": 61.7, "lowest_plasma_frequency_eV": 1.06, "highest_plasma_frequency_eV": 1.42, "resistivity_times_mean_free_path_along_best_axis_1e-16_ohm_m2": 52.9, "resistivity_times_mean_free_path_along_worst_axis_1e-16_ohm_m2": 86.3}, "ground_state": {"method": "r²SCAN", "program": "our DFT code", "energy_above_hull_meV_per_atom": 34, "magnetic_order": "antiferromagnetic"}, "repeats": [{"of": "a sum over the Fermi surface", "report": ["Fermi surface at 300 K, on the structure that our DFT code relaxed, by BoltzTraP2 on VASP's bands in r²SCAN without spin–orbit coupling, averaged over magnetic domains.", "The plasma frequency is 1.40 eV along b, 1.36 along c and 1.05 along a, with a root mean square of 1.28. The root-mean-square velocity is 2.00 × 10⁵ m/s. On its own k-mesh and at 300 K, this sum has 0.35 states per eV and atom at the Fermi level.", "With one mean free path for all electrons, the resistivity times that path is 53.8 × 10⁻¹⁶ Ω m² along b, 56.6 along c and 87.4 along a, with a harmonic mean of 62.9.", "Each run chooses its own uniform k-mesh, which here has 1,200 points, so part of any difference from another run may be the mesh's."], "run_times": {"this_calculation": ["BoltzTraP2, band interpolation and Boltzmann transport, 3 runs (24 atoms, 16 bands): from 3 s (82 irreducible k-points) to 5 s (602 irreducible k-points) on 4 vCPUs (AMD EPYC), summing to 12 s."]}}], "notes_on_the_results": {"notes": ["The plasma frequency is 1.42 eV along b, 1.39 along c and 1.06 along a, with a root mean square of 1.30. On their own k-mesh, these sums have 0.35 states per eV and atom at the Fermi level.", "The resistivity times λ is 52.9 × 10⁻¹⁶ Ω m² along b, 55.2 along c and 86.3 along a, with a harmonic mean of 61.7.", "The remaining notes are on the crystal's structure and ground state.", "In its magnetic order, a distortion strains the crystal by up to 0.3% and shifts atoms by up to 0.01 Å, which is averaged out in the structure that is given."]}, "run_times": {"this_property": ["Our DFT code, r²SCAN single point with band energies, 12 runs (24 atoms, 192 k-points, spin-polarised): from 1.7 min (bands at 82 k-points) to 5.2 min (bands at 320 k-points) on 16 vCPUs (AMD EPYC), summing to 47 min.", "BoltzTraP2, band interpolation and Boltzmann transport, 4 runs (24 atoms, 16 bands): from 3 s (82 irreducible k-points) to 13 s (1,733 irreducible k-points) on 4 vCPUs (AMD EPYC), summing to 24 s.", "Together these used 13 vCPU-hours."]}}